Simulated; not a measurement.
{"formula": "Bi6FeNb3O18", "space_group": "P1", "property": "magnetic ground state among collinear orders", "method": {"name": "r²SCAN+U (U = 2.5 eV on Fe)", "program": "dft", "known_error": "On oxides and halides with a U in our tests, it told rightly whether a magnet has a net moment or is an antiferromagnet in 158 of 184, missed measured ordered moments by 0.3 μB on average, and gave an order to 10 of 11 that really have none. Its competing phases and elements may have used one too. Put on one zero, their energies agreed within 0.13 meV per atom in nine of ten, but about one magnetic run in fifty ended in another state."}, "notes": ["The moments are spins alone, and a site's is that within a sphere whose radius is about 0.4 of its atom's shortest bond.", "A label such as O1 counts that element's sites, in the structure's order.", "The values with spin–orbit coupling rest on a further run, with no atom moved and the spins started along c. All the others leave it out.", "In our tests on oxides, the gap in r²SCAN with a U missed measured ones by 0.5 eV on average, and was about as often too wide as too narrow."], "caution": "Some of these results are doubtful; see the notes after them.", "structure": {"cell": {"a": 5.44, "b": 5.501, "c": 13.093, "alpha": 90.2, "beta": 101.65, "gamma": 90.24}, "sites": [["Bi", "1a", 0, 0, 0], ["Bi", "1a", 0.0399, 0.5111, 0.1948], ["Bi", "1a", 0.2661, 0.509, 0.6153], ["Bi", "1a", 0.4432, 0.4691, -0.0043], ["Bi", "1a", 0.5887, 0.99, 0.1997], ["Bi", "1a", 0.7448, 1.0124, 0.6157], ["Fe", "1a", 0.3341, 0.0652, 0.7767], ["Nb", "1a", 0.1676, 0.0591, 0.4279], ["Nb", "1a", 0.6678, 0.561, 0.4285], ["Nb", "1a", 0.8417, 0.5696, 0.7793], ["O", "1a", 0.026, 0.305, 0.7303], ["O", "1a", 0.0282, 0.0651, 0.2878], ["O", "1a", 0.0944, 0.7959, 0.7327], ["O", "1a", 0.247, 0.2742, 0.1003], ["O", "1a", 0.2697, 0.7697, 0.1008], ["O", "1a", 0.329, 0.1111, 0.5989], ["O", "1a", 0.3455, 0.0947, 0.921], ["O", "1a", 0.3699, 0.3777, 0.4253], ["O", "1a", 0.4648, 0.8795, 0.4281], ["O", "1a", 0.5278, 0.3925, 0.7676], ["O", "1a", 0.6435, 0.8851, 0.7673], ["O", "1a", 0.6665, 0.5897, 0.2877], ["O", "1a", 0.6707, 0.6074, 0.5977], ["O", "1a", 0.7505, 0.2745, 0.1006], ["O", "1a", 0.7781, 0.7738, 0.1031], ["O", "1a", 0.9064, 0.3067, 0.468], ["O", "1a", 0.968, 0.5627, 0.9194], ["O", "1a", 0.9698, 0.8057, 0.4714]], "relaxed_in": "r²SCAN+U (U = 2.5 eV on Fe)", "starting_structure": "a calculated one from the Materials Project"}, "values": {"magnetic_order": "antiferromagnetic", "kind_of_order_is_decided_in_this_method": true, "net_moment_μB_per_formula_unit": 0.0, "site_moments_μB": {"Fe": [3.88, -3.88], "O1": [0.05, -0.05], "O3": [0.09, -0.09], "O6": [0.04, -0.04], "O7": [0.18, -0.18], "O10": [0.06, -0.06], "O11": [0.1, -0.1]}, "with_spin_orbit": {"sizes_of_spin_moments_μB": {"Fe": 3.87, "O": {"from": 0.0, "to": 0.17}}}, "without_it_on_the_same_k_points": {"sizes_of_spin_moments_μB": {"Fe": 3.88, "O": {"from": 0.0, "to": 0.18}}}, "list_of_orders": [{"order": "the ground state's order (spins opposed in all of the Fe–Fe pairs at 5.44 Å, none at 5.50 Å and all at 13.09 Å)", "energy_meV_per_magnetic_atom": -3.6}, {"order": "spins opposed in all of the Fe–Fe pairs at 5.44 Å, none at 5.50 Å and none at 13.09 Å", "energy_meV_per_magnetic_atom": -3.6}, {"order": "spins opposed in all of the Fe–Fe pairs at 5.44 Å, all at 5.50 Å and none at 13.09 Å", "energy_meV_per_magnetic_atom": -3.3}, {"order": "spins opposed in all of the Fe–Fe pairs at 5.44 Å, all at 5.50 Å and all at 13.09 Å", "energy_meV_per_magnetic_atom": -3.3}, {"order": "parallel spins", "energy_meV_per_magnetic_atom": 0}]}, "ground_state": {"method": "r²SCAN+U", "program": "dft", "energy_above_hull_meV_per_atom": 0}, "notes_on_the_results": {"notes": ["By their coarse meshes of k-points, the list's energies can be several meV off.", "Spins are opposed in all of the Fe–Fe pairs at 5.44 Å and in none at 5.50 Å. The spins form alternating (1 0 −1) layers, 5.3 Å apart.", "This is the lowest state found from nine collinear starts. The list's distances and energies, per Fe, are from rougher runs with fewer k-points, on the structure relaxed from parallel spins. With the full k-points, and relaxed only where that promised a gain, this state lies 3.6 meV per Fe below parallel spins. Relaxing this order promised next to no gain, so its structure is the one to which the parallel start relaxed. The list leaves out further states, from −2.1 up."]}}